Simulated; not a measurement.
{"material": "amorphous Nb₀.₆Ba₀.₄O₁.₃₈N₀.₃₅ on InGaSb₂", "family": "amorphous insulators on silicon, germanium and other cubic channels", "design": {"channel": "InGaSb2", "host": "Nb", "guest": "Ba", "share": 0.4, "nitrogen": 0.2}, "what": "one periodic stack of amorphous Nb₀.₆Ba₀.₄O₁.₃₈N₀.₃₅ and InGaSb₂(001), with two interfaces", "formula": "Ba23Ga24In24Nb35N23O88Sb40", "method": "A stack is periodic, with two abrupt interfaces on InGaSb₂(001), and has no native oxide, interlayer, hydrogen or fixed charge. Both of the channel's faces end in Ga and In. The insulator has just enough extra anions to take the electrons of the faces' cut bonds. The channel is an unstrained, ordered cell of eight atoms, and not a random alloy. The insulator was melted and quenched between the faces by the learned potential PET-MAD, with every mass set to 25 u, under restraints that keep the channel whole, its back bonds free of anions, the anions apart and the film unpolarised. Then r²SCAN relaxed it for up to about eight steps at one k-point, with the channel's inner planes held, and lined up the two sides by the potentials at their atoms. The insulator's edges are medians over 6 cells of the glass alone, which PET-MAD quenched and r²SCAN relaxed. They are from PBE0 with 1/ε∞ of exact exchange, in one snapshot of PET-MAD's zero-point and 300 K vibrations. The channel's edges are HSE06's at r²SCAN's lattice, with the valence edge raised as spin–orbit coupling raises r²SCAN's. The code is our DFT code, but for the channel's lattice and spin–orbit shift and the glass's ε∞, which are VASP's.", "check_against_measurements": {"summary": "This method failed its check, against internal photoemission from one group on 12 channels and photoemission from seven groups on silicon. Between channels, a change in the insulator's conduction edge over the channel's valence edge was 0.68 eV off (root mean square), where 0.5 was allowed and predicting no change gives 0.70. A change of insulator was 0.69 eV off for electrons, against 0.64, and 0.87 for holes, against 0.92. Without silica, both were about twice as far off as predicting no change. Against internal photoemission, the conduction edges of insulators other than silica lay 0.5 eV too low on silicon, on average, and 0.5 eV too high on germanium. Barriers for holes were 0.7 eV too high on average, and Al₂O₃'s and HfO₂'s on silicon 0.9 to 2.3 eV too high. Nine of the alloy channels weren't compared, SiGe among them. The channel's gap, which the barrier for electrons subtracts, is unchecked, as are the density, the permittivity and the bonds.", "properties": {}}, "caveats": ["The potential feels no long-range field, and it sets where the ions near the interface end up, and so the interface's dipole. Melting eight pairs again in r²SCAN moved their mean barriers by up to 0.7 eV, and the standard errors leave that out.", "A stack has a gap if r²SCAN gives it over 0.3 eV at its one k-point. The others are averaged in, and the mean is unsound if they are the majority.", "By our own rule, a cell is partly crystallised if its cations' strongest Bragg peak is over half a perfect crystal's. Glassy ones have 0.15 to 0.4 of it, and some lie between.", "The hybrid's gaps of these glasses can miss those of real films by about 2 eV either way. Silica's is 9.9 eV against a measured 8.9 (Afanas'ev and Stesmans, 2000)."], "caution": "Some of these results are doubtful; see the notes after them.", "this_stack": {"electron_barrier_ev": 1.926, "hole_barrier_ev": 2.617, "r2scan_gap_at_one_k_point_ev": 1.027}, "mean_of_all_stacks": {"electron_barrier_ev": 1.633, "hole_barrier_ev": 2.907, "percent_with_a_gap": 90.0}, "partly_crystallised": false, "strongest_bragg_peak_of_the_cations": 0.164, "mean_atom_of_the_channel_faces": {"bonds_to_insulator_anions": 1.938, "bonds_to_insulator_cations": 0.062, "bonds_along_the_face": 0.0, "share_with_under_four_bonds": 0.188}, "largest_force_left_ev_angstrom": 0.394, "quench_ps": 13.8, "structure_from_learned_potential": {"lattice_angstrom": [[12.697, 0.0, 0.0], [0.0, 12.697, 0.0], [0.0, 0.0, 39.048]], "sites_fractional": [["Ga", 0.9607, 0.9659, 0.4143], ["In", 0.2331, 0.2278, 0.4119], ["Ga", 0.9837, 0.491, 0.4106], ["In", 0.3049, 0.7958, 0.395], ["Ga", 0.4756, 0.9898, 0.4092], ["In", 0.8016, 0.2991, 0.3973], ["Ga", 0.5399, 0.5341, 0.404], ["In", 0.7394, 0.7434, 0.408], ["Sb", 0.1137, 0.3691, 0.3695], ["Sb", 0.3801, 0.1292, 0.3687], ["Sb", 0.1101, 0.8743, 0.3707], ["Sb", 0.3938, 0.6215, 0.3637], ["Sb", 0.6195, 0.3776, 0.3657], ["Sb", 0.8928, 0.1174, 0.3691], ["Sb", 0.6128, 0.8794, 0.3685], ["Sb", 0.8848, 0.6266, 0.3683], ["Ga", 0.0052, 0.251, 0.3262], ["In", 0.2483, 0.0012, 0.3271], ["Ga", 0.0006, 0.7466, 0.3265], ["In", 0.2438, 0.493, 0.3269], ["Ga", 0.5004, 0.2478, 0.326], ["In", 0.7495, 0.0004, 0.3272], ["Ga", 0.5058, 0.7557, 0.3249], ["In", 0.7537, 0.5044, 0.3254], ["Sb", 0.1164, 0.125, 0.2845], ["Sb", 0.3836, 0.375, 0.2845], ["Sb", 0.1164, 0.625, 0.2845], ["Sb", 0.3836, 0.875, 0.2845], ["Sb", 0.6164, 0.125, 0.2845], ["Sb", 0.8836, 0.375, 0.2845], ["Sb", 0.6164, 0.625, 0.2845], ["Sb", 0.8836, 0.875, 0.2845], ["Ga", 0.0, 0.0, 0.2439], ["In", 0.25, 0.25, 0.2439], ["Ga", 0.0, 0.5, 0.2439], ["In", 0.25, 0.75, 0.2439], ["Ga", 0.5, 0.0, 0.2439], ["In", 0.75, 0.25, 0.2439], ["Ga", 0.5, 0.5, 0.2439], ["In", 0.75, 0.75, 0.2439], ["Sb", 0.1164, 0.375, 0.2032], ["Sb", 0.3836, 0.125, 0.2032], ["Sb", 0.1164, 0.875, 0.2032], ["Sb", 0.3836, 0.625, 0.2032], ["Sb", 0.6164, 0.375, 0.2032], ["Sb", 0.8836, 0.125, 0.2032], ["Sb", 0.6164, 0.875, 0.2032], ["Sb", 0.8836, 0.625, 0.2032], ["Ga", 0.0, 0.25, 0.1626], ["In", 0.25, 0.0, 0.1626], ["Ga", 0.0, 0.75, 0.1626], ["In", 0.25, 0.5, 0.1626], ["Ga", 0.5, 0.25, 0.1626], ["In", 0.75, 0.0, 0.1626], ["Ga", 0.5, 0.75, 0.1626], ["In", 0.75, 0.5, 0.1626], ["Sb", 0.1164, 0.125, 0.1219], ["Sb", 0.3836, 0.375, 0.1219], ["Sb", 0.1164, 0.625, 0.1219], ["Sb", 0.3836, 0.875, 0.1219], ["Sb", 0.6164, 0.125, 0.1219], ["Sb", 0.8836, 0.375, 0.1219], ["Sb", 0.6164, 0.625, 0.1219], ["Sb", 0.8836, 0.875, 0.1219], ["Ga", 0.9883, 0.0103, 0.0823], ["In", 0.2503, 0.2471, 0.0779], ["Ga", 0.0024, 0.5, 0.0806], ["In", 0.2468, 0.7525, 0.0808], ["Ga", 0.4948, 0.0067, 0.0797], ["In", 0.7516, 0.2487, 0.0805], ["Ga", 0.4927, 0.508, 0.0824], ["In", 0.7489, 0.7573, 0.0789], ["Sb", 0.1232, 0.3871, 0.0375], ["Sb", 0.3842, 0.1266, 0.0324], ["Sb", 0.1038, 0.8825, 0.0443], ["Sb", 0.3913, 0.6386, 0.0408], ["Sb", 0.6062, 0.3766, 0.0451], ["Sb", 0.878, 0.1265, 0.0362], ["Sb", 0.6253, 0.9031, 0.0378], ["Sb", 0.8816, 0.6219, 0.0393], ["Ga", 0.9815, 0.278, 0.0019], ["In", 0.2652, 0.9551, 0.0023], ["Ga", 0.0208, 0.7322, 0.0046], ["In", 0.2721, 0.5078, 0.9963], ["Ga", 0.4881, 0.2941, 0.9939], ["In", 0.7014, 0.0665, 0.9906], ["Ga", 0.5342, 0.7548, 0.0023], ["In", 0.7127, 0.526, 0.0053], ["Ba", 0.2562, 0.9044, 0.5549], ["Ba", 0.135, 0.4704, 0.5866], ["Nb", 0.9806, 0.7421, 0.5553], ["N", 0.5566, 0.1064, 0.7487], ["N", 0.3943, 0.664, 0.6436], ["O", 0.873, 0.6367, 0.8201], ["Ba", 0.0826, 0.3518, 0.4781], ["O", 0.511, 0.2722, 0.8032], ["O", 0.2902, 0.4513, 0.6313], ["O", 0.6594, 0.0227, 0.8141], ["O", 0.0336, 0.7519, 0.7209], ["N", 0.1494, 0.9156, 0.7585], ["O", 0.7643, 0.5062, 0.6196], ["Ba", 0.6036, 0.8989, 0.8631], ["Nb", 0.7354, 0.5325, 0.7529], ["O", 0.8562, 0.1646, 0.7132], ["Ba", 0.6274, 0.8979, 0.749], ["Nb", 0.3483, 0.9161, 0.7853], ["Nb", 0.4048, 0.4349, 0.6031], ["Nb", 0.8465, 0.8678, 0.4758], ["Ba", 0.2022, 0.2957, 0.7086], ["N", 0.7275, 0.1958, 0.7873], ["O", 0.7126, 0.5164, 0.8528], ["Nb", 0.2538, 0.6592, 0.7988], ["O", 0.6219, 0.4631, 0.7306], ["O", 0.8941, 0.3867, 0.4282], ["Ba", 0.664, 0.5623, 0.4855], ["O", 0.1388, 0.5784, 0.6527], ["O", 0.3868, 0.4633, 0.5058], ["N", 0.2737, 0.7137, 0.8436], ["Nb", 0.7828, 0.1199, 0.8975], ["O", 0.642, 0.7118, 0.6003], ["O", 0.3119, 0.4798, 0.7002], ["Nb", 0.5875, 0.1489, 0.7933], ["Ba", 0.9539, 0.7963, 0.7845], ["O", 0.2654, 0.0955, 0.7084], ["O", 0.7573, 0.5841, 0.5481], ["O", 0.6099, 0.845, 0.6819], ["O", 0.7652, 0.958, 0.4988], ["Nb", 0.4507, 0.2568, 0.6684], ["O", 0.776, 0.9201, 0.6297], ["O", 0.5353, 0.2812, 0.4461], ["O", 0.8381, 0.1977, 0.848], ["O", 0.8439, 0.8753, 0.4231], ["Nb", 0.3788, 0.609, 0.5282], ["Nb", 0.2002, 0.841, 0.8645], ["Ba", 0.686, 0.2489, 0.7194], ["N", 0.266, 0.8472, 0.9614], ["N", 0.0067, 0.0007, 0.6974], ["Ba", 0.5329, 0.849, 0.4844], ["O", 0.0534, 0.2516, 0.9605], ["O", 0.8043, 0.0043, 0.8647], ["O", 0.6933, 0.6447, 0.7829], ["O", 0.2625, 0.6934, 0.7027], ["O", 0.4751, 0.891, 0.804], ["Nb", 0.7628, 0.6198, 0.5925], ["O", 0.5673, 0.6964, 0.8371], ["Ba", 0.7894, 0.1113, 0.5432], ["Nb", 0.1441, 0.0072, 0.719], ["Nb", 0.7353, 0.6452, 0.8346], ["N", 0.2838, 0.3465, 0.4464], ["Ba", 0.3859, 0.8665, 0.6734], ["N", 0.3399, 0.0825, 0.781], ["N", 0.9798, 0.9548, 0.4628], ["O", 0.1431, 0.6547, 0.9954], ["Nb", 0.8013, 0.0958, 0.8169], ["O", 0.4573, 0.2299, 0.9132], ["O", 0.5259, 0.0411, 0.4514], ["O", 0.4735, 0.9389, 0.5417], ["O", 0.0274, 0.7756, 0.9584], ["Nb", 0.1911, 0.3819, 0.8127], ["O", 0.9211, 0.052, 0.7929], ["Ba", 0.4929, 0.5698, 0.9441], ["O", 0.6725, 0.4535, 0.9556], ["Ba", 0.435, 0.4273, 0.7584], ["O", 0.4006, 0.0503, 0.6029], ["Nb", 0.5366, 0.1725, 0.4768], ["Nb", 0.3232, 0.2572, 0.5401], ["O", 0.8109, 0.4301, 0.7726], ["O", 0.2851, 0.3606, 0.8482], ["O", 0.6276, 0.1364, 0.8808], ["O", 0.6209, 0.647, 0.9894], ["O", 0.0596, 0.1484, 0.5114], ["O", 0.7421, 0.7615, 0.4652], ["Ba", 0.1929, 0.5185, 0.8888], ["N", 0.416, 0.2553, 0.7154], ["O", 0.388, 0.5843, 0.8073], ["O", 0.1962, 0.8831, 0.694], ["O", 0.9249, 0.7817, 0.511], ["O", 0.1452, 0.2434, 0.6031], ["Nb", 0.2623, 0.1418, 0.6075], ["N", 0.8621, 0.3211, 0.974], ["N", 0.727, 0.0569, 0.9368], ["O", 0.757, 0.7576, 0.8662], ["Ba", 0.8803, 0.3949, 0.8362], ["O", 0.2021, 0.3349, 0.5326], ["O", 0.5277, 0.8577, 0.6153], ["Nb", 0.1712, 0.7798, 0.7337], ["N", 0.7789, 0.2825, 0.9119], ["O", 0.8038, 0.5825, 0.7148], ["Nb", 0.4088, 0.3741, 0.4672], ["Ba", 0.9846, 0.9808, 0.6298], ["Nb", 0.4008, 0.865, 0.9285], ["O", 0.4022, 0.8758, 0.427], ["O", 0.0699, 0.1219, 0.747], ["N", 0.4773, 0.7909, 0.9598], ["O", 0.9743, 0.1134, 0.5774], ["O", 0.1635, 0.5262, 0.8195], ["N", 0.3885, 0.7198, 0.5668], ["N", 0.4793, 0.9957, 0.9249], ["Nb", 0.1781, 0.7291, 0.952], ["O", 0.7642, 0.7058, 0.6509], ["Nb", 0.6808, 0.8222, 0.6414], ["N", 0.6023, 0.212, 0.9694], ["Ba", 0.9172, 0.846, 0.8976], ["Ba", 0.9493, 0.646, 0.675], ["O", 0.1245, 0.6803, 0.7737], ["N", 0.3904, 0.3, 0.5814], ["Nb", 0.433, 0.6647, 0.8512], ["O", 0.001, 0.3242, 0.5517], ["Nb", 0.1018, 0.0418, 0.4781], ["O", 0.6451, 0.6143, 0.4214], ["Ba", 0.6221, 0.5407, 0.6671], ["O", 0.1931, 0.9389, 0.4944], ["O", 0.5042, 0.6551, 0.5078], ["O", 0.6554, 0.184, 0.5018], ["Nb", 0.2768, 0.5833, 0.6693], ["Nb", 0.5503, 0.1275, 0.9234], ["O", 0.4342, 0.7764, 0.8873], ["N", 0.249, 0.1338, 0.556], ["O", 0.0613, 0.8745, 0.8532], ["O", 0.5177, 0.5432, 0.5964], ["N", 0.146, 0.1217, 0.4417], ["O", 0.0742, 0.6428, 0.5439], ["O", 0.4925, 0.3887, 0.6468], ["O", 0.2458, 0.3598, 0.7693], ["Nb", 0.4743, 0.691, 0.6031], ["O", 0.2761, 0.6702, 0.5033], ["O", 0.9016, 0.6893, 0.5934], ["Nb", 0.9474, 0.2791, 0.9278], ["O", 0.1897, 0.0248, 0.6183], ["O", 0.0019, 0.3779, 0.8992], ["O", 0.4063, 0.4032, 0.9782], ["O", 0.2649, 0.9196, 0.8965], ["O", 0.8274, 0.947, 0.7431], ["O", 0.4863, 0.4839, 0.4439], ["O", 0.0523, 0.852, 0.5728], ["O", 0.3295, 0.5148, 0.5676], ["O", 0.9337, 0.1393, 0.91], ["O", 0.0521, 0.5416, 0.4475], ["O", 0.4307, 0.5494, 0.879], ["O", 0.5629, 0.1727, 0.6667], ["Ba", 0.1221, 0.0875, 0.81], ["Ba", 0.1082, 0.7108, 0.4733], ["Nb", 0.9227, 0.0578, 0.7343], ["O", 0.0739, 0.3006, 0.8188], ["Nb", 0.3993, 0.101, 0.7386], ["Nb", 0.5158, 0.9802, 0.5844], ["O", 0.1516, 0.7287, 0.9028], ["O", 0.3208, 0.2077, 0.6486], ["O", 0.2573, 0.9226, 0.8255], ["O", 0.4115, 0.9455, 0.7349], ["Ba", 0.4875, 0.3494, 0.8622], ["N", 0.307, 0.7694, 0.7699], ["Nb", 0.0726, 0.204, 0.5592], ["N", 0.4174, 0.2343, 0.4999], ["O", 0.6335, 0.0559, 0.5794], ["O", 0.266, 0.5962, 0.9474], ["Nb", 0.7243, 0.316, 0.9548]]}, "structure_after_r2scan": {"lattice_angstrom": [[12.697, 0.0, 0.0], [0.0, 12.697, 0.0], [0.0, 0.0, 39.048]], "sites_fractional": [["Ga", 0.9461, 0.9634, 0.4132], ["In", 0.2253, 0.2261, 0.4118], ["Ga", 0.9779, 0.4873, 0.4096], ["In", 0.2947, 0.7915, 0.3953], ["Ga", 0.4694, 0.9879, 0.4083], ["In", 0.7933, 0.2943, 0.3991], ["Ga", 0.5359, 0.5294, 0.4054], ["In", 0.7309, 0.7419, 0.4068], ["Sb", 0.1077, 0.3658, 0.3686], ["Sb", 0.3757, 0.1298, 0.3688], ["Sb", 0.1041, 0.8749, 0.3708], ["Sb", 0.3902, 0.6205, 0.3645], ["Sb", 0.6156, 0.3749, 0.3664], ["Sb", 0.8855, 0.1171, 0.3687], ["Sb", 0.6066, 0.8782, 0.3676], ["Sb", 0.8805, 0.6261, 0.3678], ["Ga", 0.001, 0.2481, 0.3254], ["In", 0.2462, 0.9995, 0.3272], ["Ga", 0.9991, 0.7453, 0.3264], ["In", 0.2418, 0.4914, 0.3272], ["Ga", 0.4986, 0.247, 0.3258], ["In", 0.7461, 0.9984, 0.3267], ["Ga", 0.5014, 0.7523, 0.3246], ["In", 0.7512, 0.501, 0.3257], ["Sb", 0.1164, 0.125, 0.2845], ["Sb", 0.3836, 0.375, 0.2845], ["Sb", 0.1164, 0.625, 0.2845], ["Sb", 0.3836, 0.875, 0.2845], ["Sb", 0.6164, 0.125, 0.2845], ["Sb", 0.8836, 0.375, 0.2845], ["Sb", 0.6164, 0.625, 0.2845], ["Sb", 0.8836, 0.875, 0.2845], ["Ga", 0.0, 0.0, 0.2439], ["In", 0.25, 0.25, 0.2439], ["Ga", 0.0, 0.5, 0.2439], ["In", 0.25, 0.75, 0.2439], ["Ga", 0.5, 0.0, 0.2439], ["In", 0.75, 0.25, 0.2439], ["Ga", 0.5, 0.5, 0.2439], ["In", 0.75, 0.75, 0.2439], ["Sb", 0.1164, 0.375, 0.2032], ["Sb", 0.3836, 0.125, 0.2032], ["Sb", 0.1164, 0.875, 0.2032], ["Sb", 0.3836, 0.625, 0.2032], ["Sb", 0.6164, 0.375, 0.2032], ["Sb", 0.8836, 0.125, 0.2032], ["Sb", 0.6164, 0.875, 0.2032], ["Sb", 0.8836, 0.625, 0.2032], ["Ga", 0.0, 0.25, 0.1626], ["In", 0.25, 0.0, 0.1626], ["Ga", 0.0, 0.75, 0.1626], ["In", 0.25, 0.5, 0.1626], ["Ga", 0.5, 0.25, 0.1626], ["In", 0.75, 0.0, 0.1626], ["Ga", 0.5, 0.75, 0.1626], ["In", 0.75, 0.5, 0.1626], ["Sb", 0.1164, 0.125, 0.1219], ["Sb", 0.3836, 0.375, 0.1219], ["Sb", 0.1164, 0.625, 0.1219], ["Sb", 0.3836, 0.875, 0.1219], ["Sb", 0.6164, 0.125, 0.1219], ["Sb", 0.8836, 0.375, 0.1219], ["Sb", 0.6164, 0.625, 0.1219], ["Sb", 0.8836, 0.875, 0.1219], ["Ga", 0.9937, 0.0044, 0.0818], ["In", 0.2502, 0.2455, 0.0772], ["Ga", 0.0042, 0.4986, 0.0803], ["In", 0.2501, 0.749, 0.0806], ["Ga", 0.4969, 0.0045, 0.0789], ["In", 0.7533, 0.2467, 0.0809], ["Ga", 0.4965, 0.5035, 0.0826], ["In", 0.7509, 0.7553, 0.0786], ["Sb", 0.1233, 0.3843, 0.0366], ["Sb", 0.3827, 0.1207, 0.0317], ["Sb", 0.1066, 0.8756, 0.0426], ["Sb", 0.3937, 0.6314, 0.0408], ["Sb", 0.6046, 0.3683, 0.045], ["Sb", 0.8805, 0.1217, 0.0373], ["Sb", 0.6269, 0.8981, 0.0369], ["Sb", 0.882, 0.6167, 0.0386], ["Ga", 0.9838, 0.2681, 0.0019], ["In", 0.2682, 0.9449, 0.9996], ["Ga", 0.0263, 0.7218, 0.0039], ["In", 0.278, 0.4986, 0.996], ["Ga", 0.4909, 0.2807, 0.9927], ["In", 0.7082, 0.0644, 0.9912], ["Ga", 0.5382, 0.7423, 0.0028], ["In", 0.715, 0.5125, 0.0051], ["Ba", 0.2288, 0.8746, 0.5506], ["Ba", 0.1186, 0.4727, 0.5876], ["Nb", 0.9483, 0.7062, 0.5506], ["N", 0.5608, 0.0741, 0.7426], ["N", 0.4068, 0.6204, 0.6423], ["O", 0.8853, 0.6072, 0.8219], ["Ba", 0.0806, 0.3491, 0.4772], ["O", 0.52, 0.2413, 0.7998], ["O", 0.2791, 0.4305, 0.6294], ["O", 0.6652, 0.0038, 0.8119], ["O", 0.0463, 0.7131, 0.7236], ["N", 0.1615, 0.883, 0.7552], ["O", 0.7556, 0.4805, 0.6122], ["Ba", 0.6082, 0.8787, 0.8601], ["Nb", 0.7433, 0.5109, 0.7482], ["O", 0.8508, 0.1147, 0.7053], ["Ba", 0.6328, 0.8627, 0.7456], ["Nb", 0.3571, 0.887, 0.7808], ["Nb", 0.3932, 0.4249, 0.5993], ["Nb", 0.8343, 0.8655, 0.4761], ["Ba", 0.1986, 0.2577, 0.707], ["N", 0.7364, 0.1664, 0.7799], ["O", 0.7165, 0.4952, 0.8493], ["Nb", 0.2668, 0.626, 0.7991], ["O", 0.6272, 0.4381, 0.7284], ["O", 0.8874, 0.3857, 0.4281], ["Ba", 0.6618, 0.5717, 0.4854], ["O", 0.1402, 0.5633, 0.6537], ["O", 0.3595, 0.47, 0.5032], ["N", 0.2849, 0.685, 0.8438], ["Nb", 0.7904, 0.1083, 0.8949], ["O", 0.641, 0.685, 0.599], ["O", 0.3017, 0.4429, 0.6993], ["Nb", 0.5964, 0.1211, 0.7868], ["Ba", 0.9639, 0.761, 0.7823], ["O", 0.2671, 0.0547, 0.7029], ["O", 0.8006, 0.6307, 0.548], ["O", 0.6092, 0.7994, 0.68], ["O", 0.7535, 0.9465, 0.5033], ["Nb", 0.4413, 0.235, 0.6615], ["O", 0.7568, 0.9066, 0.6283], ["O", 0.5181, 0.2814, 0.4429], ["O", 0.8329, 0.1836, 0.8449], ["O", 0.8471, 0.8569, 0.4225], ["Nb", 0.3664, 0.6081, 0.5285], ["Nb", 0.2115, 0.8176, 0.8611], ["Ba", 0.685, 0.2096, 0.7088], ["N", 0.2713, 0.8339, 0.9593], ["N", 0.0055, 0.9532, 0.6934], ["Ba", 0.5197, 0.8468, 0.4832], ["O", 0.0537, 0.2364, 0.9612], ["O", 0.8106, 0.9892, 0.8636], ["O", 0.7118, 0.6272, 0.7792], ["O", 0.2823, 0.6617, 0.7018], ["O", 0.4857, 0.8725, 0.7995], ["Nb", 0.7776, 0.6094, 0.5967], ["O", 0.5729, 0.6712, 0.8351], ["Ba", 0.7617, 0.1078, 0.5439], ["Nb", 0.1464, 0.9658, 0.7137], ["Nb", 0.7438, 0.6227, 0.8311], ["N", 0.2763, 0.3521, 0.4436], ["Ba", 0.3848, 0.8347, 0.6698], ["N", 0.3437, 0.0553, 0.775], ["N", 0.95, 0.976, 0.4616], ["O", 0.1476, 0.644, 0.9947], ["Nb", 0.8069, 0.0775, 0.8135], ["O", 0.4704, 0.2136, 0.9158], ["O", 0.5157, 0.0404, 0.4508], ["O", 0.4478, 0.9165, 0.5412], ["O", 0.0324, 0.7615, 0.9574], ["Nb", 0.1998, 0.3489, 0.8127], ["O", 0.9253, 0.0278, 0.7904], ["Ba", 0.5005, 0.5587, 0.9432], ["O", 0.6766, 0.4393, 0.9559], ["Ba", 0.4388, 0.3886, 0.7549], ["O", 0.3844, 0.0122, 0.6079], ["Nb", 0.525, 0.1752, 0.4742], ["Nb", 0.3129, 0.2402, 0.5397], ["O", 0.827, 0.4182, 0.769], ["O", 0.2937, 0.3257, 0.8479], ["O", 0.6321, 0.1191, 0.8798], ["O", 0.6281, 0.6375, 0.9898], ["O", 0.0417, 0.1467, 0.5143], ["O", 0.7193, 0.771, 0.4633], ["Ba", 0.2058, 0.4926, 0.8885], ["N", 0.414, 0.2229, 0.7093], ["O", 0.3977, 0.5496, 0.8076], ["O", 0.1973, 0.8408, 0.6907], ["O", 0.9167, 0.769, 0.503], ["O", 0.1343, 0.2157, 0.6015], ["Nb", 0.2486, 0.1077, 0.6046], ["N", 0.8645, 0.309, 0.9738], ["N", 0.7331, 0.0574, 0.9366], ["O", 0.7625, 0.7395, 0.8613], ["Ba", 0.8937, 0.3807, 0.8335], ["O", 0.1832, 0.309, 0.5352], ["O", 0.5262, 0.8318, 0.6138], ["Nb", 0.187, 0.7433, 0.7334], ["N", 0.7881, 0.2715, 0.91], ["O", 0.8045, 0.5604, 0.7089], ["Nb", 0.3968, 0.3772, 0.4667], ["Ba", 0.9623, 0.9662, 0.6242], ["Nb", 0.41, 0.8452, 0.927], ["O", 0.3947, 0.8744, 0.4256], ["O", 0.0698, 0.0833, 0.7407], ["N", 0.481, 0.774, 0.9601], ["O", 0.9442, 0.1166, 0.5781], ["O", 0.1743, 0.4936, 0.8202], ["N", 0.3725, 0.7059, 0.5703], ["N", 0.4902, 0.9742, 0.9232], ["Nb", 0.182, 0.7151, 0.9503], ["O", 0.7746, 0.6859, 0.6433], ["Nb", 0.6722, 0.7982, 0.6378], ["N", 0.6073, 0.1997, 0.9704], ["Ba", 0.9262, 0.8203, 0.8933], ["Ba", 0.9603, 0.6438, 0.6729], ["O", 0.1403, 0.6428, 0.7735], ["N", 0.3872, 0.2907, 0.5784], ["Nb", 0.4428, 0.6348, 0.8515], ["O", 0.9808, 0.331, 0.557], ["Nb", 0.0791, 0.0473, 0.4783], ["O", 0.6435, 0.6097, 0.4215], ["Ba", 0.6177, 0.515, 0.6645], ["O", 0.1625, 0.9347, 0.4916], ["O", 0.4957, 0.6507, 0.5102], ["O", 0.6464, 0.1881, 0.4978], ["Nb", 0.2788, 0.5492, 0.6684], ["Nb", 0.5621, 0.1072, 0.9233], ["O", 0.4466, 0.7457, 0.8881], ["N", 0.2642, 0.1056, 0.5551], ["O", 0.0722, 0.8502, 0.8499], ["O", 0.5089, 0.5235, 0.5856], ["N", 0.1305, 0.1366, 0.445], ["O", 0.0557, 0.6247, 0.5367], ["O", 0.4829, 0.3726, 0.6436], ["O", 0.2516, 0.3218, 0.7692], ["Nb", 0.4734, 0.6646, 0.601], ["O", 0.271, 0.6898, 0.5061], ["O", 0.9282, 0.6463, 0.5987], ["Nb", 0.9515, 0.2662, 0.9268], ["O", 0.1658, 0.9938, 0.612], ["O", 0.0096, 0.3657, 0.8991], ["O", 0.4099, 0.393, 0.9784], ["O", 0.2772, 0.8942, 0.8934], ["O", 0.835, 0.9054, 0.743], ["O", 0.4864, 0.4864, 0.4467], ["O", 0.0042, 0.8277, 0.5677], ["O", 0.3093, 0.5028, 0.5661], ["O", 0.9402, 0.1285, 0.9069], ["O", 0.0484, 0.5348, 0.4465], ["O", 0.4403, 0.5185, 0.8791], ["O", 0.5546, 0.1524, 0.6573], ["Ba", 0.1291, 0.0579, 0.8043], ["Ba", 0.0996, 0.7055, 0.4718], ["Nb", 0.9241, 0.0172, 0.7293], ["O", 0.081, 0.2699, 0.8187], ["Nb", 0.4029, 0.0696, 0.7328], ["Nb", 0.4955, 0.9541, 0.5834], ["O", 0.1567, 0.7109, 0.9015], ["O", 0.3087, 0.183, 0.6445], ["O", 0.2682, 0.8961, 0.8222], ["O", 0.4163, 0.912, 0.7309], ["Ba", 0.497, 0.3155, 0.8604], ["N", 0.3188, 0.7372, 0.7694], ["Nb", 0.0461, 0.2067, 0.5608], ["N", 0.4068, 0.2366, 0.4987], ["O", 0.6052, 0.0394, 0.5769], ["O", 0.2705, 0.5826, 0.9471], ["Nb", 0.7302, 0.3015, 0.9533]]}, "definitions": "The barrier for holes is the channel's valence edge less the insulator's, and that for electrons is the insulator's conduction edge less the channel's. By our own rule, the glass's valence edge passes over one filled level for every 20 anions, which in oxides usually puts it 0.2 to 0.7 eV under the highest, and with nitrogen can put it further. Its conduction edge passes over up to as many empty levels that are spread over fewer than ten atoms.", "notes_on_the_results": {"caveats": ["The channel has next to no gap in this calculation, and any that the real one has would lower the barrier for electrons."]}, "run_times": ["r²SCAN and HSE06 on the channel's crystal in our DFT code (8 atoms): 296 s on 16 vCPUs (Intel Xeon).", "melt, quench and vibrations of the glass with PET-MAD, 6 runs (96 atoms): 869 to 2,609 s each on 4 vCPUs (AMD EPYC, Intel Xeon).", "r²SCAN relaxation of the glass in our DFT code, 6 runs (96 atoms): 337 to 825 s each on 16 vCPUs (AMD EPYC, Intel Xeon).", "levels of the glass in our DFT code, once with HSE06 and twice with dielectric-dependent PBE0, 6 runs (96 atoms): 291 to 549 s each on 16 vCPUs (AMD EPYC).", "melt and quench of the insulator on the channel with PET-MAD, 10 runs (257 atoms): 1,080 to 1,314 s each on 16 vCPUs (AMD EPYC).", "r²SCAN relaxation of the stack in our DFT code, 10 runs (257 atoms): 516 to 877 s each on 16 vCPUs (AMD EPYC, Intel Xeon)."]}